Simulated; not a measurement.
{"formula": "La6BiSb5", "space_group": "C2/m", "property": "orbital make-up of the electronic states", "method": {"name": "r²SCAN+rVV10, with Löwdin's projections of the states", "program": "our DFT code", "known_error": "In our tests on 61 crystals, our DFT code and VASP agreed within 0.05 eV on a centre and 1 point on a share nine times in ten, but another choice of orbitals often changes a share by 10 to 60% of itself, and typically moves a centre by 0.1 eV, or by 0.3 for an early metal's d and 0.7 for a metal's p."}, "notes": ["Our DFT code projects the states on free atoms' orbitals, made orthogonal by Löwdin's method, and our own script averages over energy, so counts and shares are approximate.", "A shell's centre is the mean energy of the middle 80% of its filled states, over all its element's atoms, and its marks are the means around their 10% and 90% points. Its count includes its share of the bonds, so a formally empty shell has one too.", "Energies are from the Fermi level, and states are counted down to −12 eV, or −17 for La 5d, Bi 6s, Bi 6p, Sb 5s and Sb 5p. A shell may have gaps between its marks, so its centre is a mean and needn't be a level. Weight in a distant band can pull a mark far out, and the centre too.", "Densities of states are of both spins, and are converged to about 5%, except beside narrow peaks and in dips. Those at the Fermi level are averaged over about 0.1 eV, so beside a steep edge they take in its tail.", "The rest of the states lies in shells that aren't named, such as most elements' outer s, or in no orbital, as between the atoms. Most metals' empty p shells aren't projected on, so their neighbours' counts and shares take in part of that weight.", "The d shell of La is wide enough to take in part of the neighbours' states, so its weight in the filled states and at the Fermi level can be too high.", "The f shell of La is empty in the free atom, so its count is mixed in from other states, and its weight in the filled states and at the Fermi level depends much on the projection.", "These states are calculated without spin–orbit coupling, which would split Bi 6p and Sb 5p."], "values": {"filled_shells": {"La 5d": {"electrons_per_atom": 1.9, "centre_eV": null, "lower_mark_eV": null, "upper_mark_eV": -0.9}, "La 4f": {"electrons_per_atom": 0.2, "centre_eV": -1.15, "lower_mark_eV": -3.6, "upper_mark_eV": -0.4}, "Bi 6s": {"electrons_per_atom": 1.6, "centre_eV": -10.12, "lower_mark_eV": -10.2, "upper_mark_eV": -9.8}, "Bi 6p": {"electrons_per_atom": 3.7, "centre_eV": -1.52, "lower_mark_eV": -2.6, "upper_mark_eV": -0.7}, "Sb 5s": {"electrons_per_atom": 1.5, "centre_eV": -8.47, "lower_mark_eV": -8.8, "upper_mark_eV": -8.2}, "Sb 5p": {"electrons_per_atom": 3.8, "centre_eV": -1.66, "lower_mark_eV": -2.7, "upper_mark_eV": -0.8}}, "states_at_the_fermi_level_per_eV_per_atom": 0.071, "mean_states_per_eV_per_atom_in_ranges_from_the_fermi_level": {"−1.5 to 0 eV": 0.81, "−0.3 to 0 eV": 0.084, "0 to 0.3 eV": 0.078, "0 to 1.5 eV": 0.34}, "shares_at_the_fermi_level_percent": {"La 5d": 44, "Sb 5p": 34, "La 4f": 12, "Bi 6p": 8, "the rest": 2}, "states_at_the_fermi_level_per_eV_per_atom_of_its_element": {"La 5d": 0.062, "La 4f": 0.017, "Bi 6s": 0.0, "Bi 6p": 0.07, "Sb 5s": 0.0, "Sb 5p": 0.057}}, "structure": {"cell": {"a": 8.019, "b": 13.885, "c": 8.019, "beta": 109.45}, "sites": [["La", "4i", 0.2522, 0, 0.7488], ["La", "8j", 0.2482, 0.332, 0.7485], ["Bi", "2a", 0, 0, 0], ["Sb", "2d", 0, 0.5, 0.5], ["Sb", "4g", 0, 0.3332, 0], ["Sb", "4h", 0, 0.1659, 0.5]], "relaxed_in": "r²SCAN+rVV10", "starting_structure": "a calculated one from the Alexandria database"}, "ground_state": {"method": "r²SCAN+rVV10", "program": "our DFT code", "energy_above_hull_meV_per_atom": 0, "magnetic_order": "none"}, "notes_on_the_results": {"notes": ["Part of La 5d lies far down, among the s bands, which pull its lower mark down to −6.9 eV, and can pull its centre too, which comes out at −2.00 eV, so neither is given as a value.", "Within 1.5 eV of the Fermi level the density of states, per eV and atom and averaged over about 0.1 eV, is highest (2.49) at the lower end of that range. Within 1.5 eV of the Fermi level it is lowest (0.057) at +0.05 eV.", "The remaining notes are on the crystal's structure and ground state.", "Spin–orbit coupling takes the ground state's density of states at the Fermi level from 0.07 to 0.11 per eV per atom."]}, "run_times": {"this_property": ["Our DFT code, r²SCAN+rVV10 single point with density of states (12 atoms, 180 k-points, 900-point k-mesh for the density of states): 87 s on 16 vCPUs (AMD EPYC)."]}}